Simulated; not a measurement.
{"formula": "Ca(SCN)2", "space_group": "C2/c", "property": "point defect", "of": {"defect": "Li on Ca's site"}, "method": {"name": "r²SCAN supercell at one k-point, searched from several starting structures in PBEsol, corrected for its size, and set against HSE06's band edges", "program": "VASP 6.6.1, with our DFT code for the band edges and the permittivity, and pydefect 0.10.1 for the correction", "known_error": "Twenty-four acceptors' levels were 0.26 eV from measured ones on average, and mostly too deep, and localised holes were up to 0.8 eV too deep; formation energies were 0.5 eV off for Schottky and Frenkel pairs, nearly all in halides, and a like calculation of neutral oxygen vacancies was 0.8 eV off."}, "notes": ["Charges from +1 to −1 were calculated, in a supercell of 56 atoms whose images lie 10.1 Å apart. There, at one mean-value k-point, away from Γ, VASP relaxed ten defect structures with PBEsol, and then, with r²SCAN, the best at each charge that the defect held. A relaxation stops, often at its first step in the second functional, once it is predicted to gain under 4 meV more in the first or 8 meV in the second, and that gain is counted. One that runs out of steps may have up to 50 meV left. The size correction (after Kumagai and Oba) uses a static permittivity of 5.7 to 8.6 by axis.", "The remaining notes are on the crystal's structure and ground state.", "The gap in r²SCAN is typically 20 to 30% too narrow, by our tests."], "caution": "Some of these results are doubtful; see the notes after them.", "structure": {"cell": {"a": 9.754, "b": 6.404, "c": 7.761, "beta": 90.29}, "sites": [["Ca", "4e", 0, 0.0883, 0.25], ["C", "8f", 0.1162, 0.3599, 0.8979], ["N", "8f", 0.0566, 0.2128, 0.95], ["S", "8f", 0.2006, 0.4426, 0.3233]], "relaxed_in": "r²SCAN", "starting_structure": "a measured one from the Crystallography Open Database"}, "values": {"host_band_gap_eV": 4.6, "stable_charges": [0, -1], "further_charges_may_be_stable": true, "transition_levels": [{"charges": "0/-1", "above_valence_band_eV": 1.03, "below_conduction_band_eV": 3.56, "kind": "hole localised at the defect"}], "formation_energy_with_fermi_level_at_valence_band_top_eV": {"0": 1.41, "-1": 2.44}, "formation_energy_with_fermi_level_in_mid_gap_eV": 0.14, "growth_for_these_energies": {"chemical_potentials_from_elements_at_0_K_eV": {"Li": -2.27, "Ca": -4.92}, "in_equilibrium_with": ["the phases into which the crystal would decompose, in its place", "elemental S", "solid CaS from the Materials Project", "solid Li₂S from the Materials Project"]}, "unpaired_electrons": {"0": 1, "-1": 0}, "capture_of_a_carrier": {"charge_before": 0, "captures": "electron", "zero_phonon_line_eV": 3.56, "relaxation_energy_eV": 0.91, "mean_phonon_energy_meV": 53, "huang_rhys_factor": 17.1, "classical_barrier_to_nonradiative_capture_eV": 1.94, "emission_peak_if_radiative_eV": 2.66, "emission_width_at_300_K_eV": 0.59}}, "ground_state": {"method": "r²SCAN", "program": "our DFT code", "energy_above_hull_meV_per_atom": 193, "magnetic_order": "none"}, "notes_on_the_results": {"notes": ["Aligned by the mean electrostatic potential, HSE06's valence-band top lies 0.38 eV below r²SCAN's, and its conduction-band bottom 0.37 eV above r²SCAN's, whose gap is 3.84 eV with the supercell's settings. Unless it is said below, a deep level stays put while those edges move, so its depth changes by that edge's shift.", "At the level (0/−1) the hole is localised on a pair of S that were 3.81 Å apart. Its energy is taken from the orbital that it empties, in the distorted cell with that orbital filled, since r²SCAN would spread it out, and moves with the valence-band top from r²SCAN to HSE06. It isn't known whether the defect can turn positive, since no starting structure put a second hole into the first one's distortion.", "At a charge of −1, it has 2 N at 2.04 to 2.07 Å and 1 S at 2.68 Å, where Ca had 4 N at 2.53 Å and 4 S at 3.05 to 3.12 Å (of which 2 N are now 2.97 to 3.66 Å away and 3 S are now 3.27 to 3.60 Å away), and lies 0.9 Å off the site. At a charge of 0 the defect has the localised hole. It is shared by two S, which close from 3.81 to 2.96 Å and hold 40% and 31% of its orbital.", "By these energies the crystal can't form from N₂ at 1000 K and 1 bar (−1.03 eV for N), so, of the growths that its competing phases allow, the one that needs the least of that gas is taken, whether or not it is the best. These energies put the crystal 188 meV per atom above its competing phases of other formulas, so it is taken as level with them, which narrows the chemical potentials' range or fixes them.", "At a charge of 0 the defect can capture an electron from the conduction-band bottom, which frees 3.56 eV. The atoms then move, by 4.6 amu^½ Å in mass-weighted distance, and give 0.91 eV to phonons, so the emission peaks at 2.66 eV. Of that relaxation, 0.23 eV is the correction for the cell's size, mostly for the ions' polarisation beyond it. The motion and its forces are only those within the cell. By the forces that set off that motion, the phonons' mean energy is 53 meV, and so the Huang–Rhys factor is 17. That makes the band 0.52 eV wide at half its height in the cold, and 0.59 eV at 300 K. The two states' parabolas cross 1.9 eV up, which is the classical barrier to capture without light. Any error in HSE06's gap passes into these energies. Stiff modes rule the phonons' mean energy, so the Huang–Rhys factor is a lower bound. The electron is taken from its band's edge, though by this method it first traps itself in this crystal, by 0.67 eV, which would lower the zero-phonon line by as much. In our tests in GaN, this method's emission peaks were 0.15 to 0.9 eV too low.", "By this method a hole also traps itself in the perfect crystal, by 0.23 eV, so no more than the rest of its depth binds it to the defect.", "With the Fermi level at the valence-band top, the formation energy is 4.49 eV at a charge of +1. By these runs that charge is never stable, and in a larger cell the defect may not keep it.", "With the Fermi level less than 2.16 eV below the conduction-band bottom its energy is below zero, so it would form until it had pushed the Fermi level back. No growth is in equilibrium with so unstable a crystal. Its own atoms' chemical potentials are on average 0.19 eV higher than those that are used, and one element's may be many times that, which would shift the formation energies, but not the levels.", "Only the nearest neighbours are listed, so longer bonds may be left out. HSE06 often makes so wide a gap too narrow, by a few tenths of an eV or, in the widest, by over 2 eV, so levels may lie further from one edge or both than is given, and one just inside the true gap may be missed. The edges' error also passes into the formation energies of charged states, and of those with a shallow or localised carrier."]}, "run_times": {"this_property": ["Our DFT code, r²SCAN single point (14 atoms, 48 k-points): 9 s on 4 vCPUs (Intel Xeon Platinum 8488C).", "Our DFT code, HSE06 single point with band energies (14 atoms, 24 k-points, bands at 7 k-points): 73 s on 16 vCPUs (AMD EPYC).", "Our DFT code, r²SCAN single point with band energies (14 atoms, 75 k-points, bands at 4 k-points): 12 s on 4 vCPUs (AMD EPYC).", "Our DFT code, r²SCAN DFPT Γ-point phonons, permittivity and Born charges with their ground state (14 atoms, 48 k-points, further k-points of its own for the field's response): 26 s on 16 vCPUs (AMD EPYC).", "pydefect, finite-size charge corrections, 18 runs: 2 to 4 s each on 4 vCPUs, summing to 55 s.", "Its runs, timed or not, include those on the perfect crystal, and any on an element, but not those behind its hull of competing phases."]}}